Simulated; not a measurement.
{"formula": "PbS", "space_group": "P6_3/mmc", "property": "refractive index and optical absorption", "method": {"name": "r²SCAN+rVV10 by independent particles, moved to HSE06's gap, without excitons, local fields, phonons or spin–orbit coupling", "program": "dft", "known_error": "In our test on PbTe, whose gap spin–orbit coupling nearly closes, this method falsely made it a solar cell of 28% efficiency."}, "notes": ["If p, d or f levels of Pb form a band edge, spin–orbit coupling mixes them, which can shrink the spread between polarisations.", "The remaining notes are on the crystal's structure and ground state.", "Without spin–orbit coupling, the gap in r²SCAN+rVV10 of a compound of Pb, Bi or Po can be far wider than the real one, as it is in PbTe and Bi₂Te₃.", "With spin–orbit coupling a gap in r²SCAN+rVV10 is usually too narrow, so it needn't be nearer the real one than the gap without."], "caution": "Some of these results are doubtful; see the notes after them.", "values": {"refractive_index_at_long_wavelengths": 3.56, "electronic_permittivity": 12.7, "refractive_index_at_589_nm": 4.31, "refractive_index_at_589_nm_by_polarisation": {"across c": 4.23, "along c": 4.47}, "birefringence_at_long_wavelengths": 0.625, "birefringence_at_589_nm": 0.232, "abbe_number": null, "onset_of_direct_absorption_at_1_per_μm_eV": 0.95, "onset_above_band_gap_eV": 0.69, "onset_of_direct_absorption_at_10_per_μm_eV": 2.15, "direct_absorption_at_589_nm_per_μm": 6.9, "efficiency_of_an_ideal_solar_cell_0.5_μm_thick_by_direct_absorption_percent": 2.4}, "measured": ["Measured on PbS (NaCl type, Fm-3m): electronic permittivity 18.4 (77 K).", "Measured on PbS (cubic, Fm-3m): electronic permittivity 17.", "Measured on PbS (Fm-3m): electronic permittivity 17.2 (298 K).", "Measured on PbS (Fm-3m): refractive index 4.1 (bulk).", "Measured on PbS (Fm-3m): refractive index 4.29 (at 619.9 nm).", "Measured on PbS (Fm-3m): refractive index 4.1.", "Measured on PbS (Fm-3m): refractive index 4.19 (at 6000 nm).", "Measured on PbS (Fm-3m): refractive index 3.91 (average index).", "Measured on PbS (Fm-3m): refractive index 3.91.", "Measured on PbS (Fm-3m): refractive index 4 (at 10600 nm, 298 K)."], "structure": {"cell": {"a": 4.092, "c": 7.317}, "sites": [["Pb", "2a", 0, 0, 0], ["S", "2c", "1/3", "2/3", 0.25]], "relaxed_in": "r²SCAN+rVV10", "starting_structure": "a calculated one from the Open Quantum Materials Database"}, "ground_state": {"method": "r²SCAN+rVV10", "program": "dft", "energy_above_hull_meV_per_atom": 68, "magnetic_order": "none"}, "notes_on_the_results": {"notes": ["Spin–orbit coupling takes much of HSE06's gap, so this spectrum, which lacks it, may be far from the real one.", "Every transition is moved up by 0.11 eV, which makes the least direct gap 0.28 eV, as in HSE06. That is also its band gap, to within 0.02 eV.", "The transition across r²SCAN+rVV10's least direct gap, at Γ, is allowed: its Kane energy 2|p|²/m is 2.09 eV, as a mean over polarisations (0.00 across c and 6.3 along c).", "Direct absorption that is under 1 per μm, but can still matter in a thick piece, begins at the least direct gap of 0.28 eV.", "Some polarisation reaches 1 per μm at 0.29 eV, and at 1.39 eV all of them do, a spread of 1.10 eV. By axis, it is first reached at 1.39 eV across c and 0.29 eV along c. In between, the strongest absorption falls back to 1.9 per μm, at 1.20 eV.", "Up to 7 eV, the mean ε₂, smoothed by 0.1 eV, has peaks of 1.2 at 0.4 eV and 22 at 3.4 eV.", "Light of 589 nm lies above the direct gap, so the index there is the real part of a complex one, which we haven't tested and which can change fast with the wavelength. The mean index rises by 0.5721 from 656 to 486 nm, for an Abbe number of 5.8, which doesn't count, since the crystal absorbs at or near those wavelengths.", "Sunlight (AM1.5G) offers 69.0 mA/cm² above the band gap of 0.26 eV, of which a film 500 nm thick on a mirror, with no reflection at its front, absorbs 53.0. With only the radiative loss of a perfect absorber with that gap, a film's efficiency would be 2.4%.", "Spin–orbit coupling, which is left out, leaves little or no band gap, and may move the onsets too. The absorption at 589 nm could then be much stronger. A solar cell's efficiency could be far from this one.", "The onsets share the error of HSE06's gap. In our tests on 27 semiconductors to which it gave under 1 eV, HSE06 missed the measured gap by 0.2 eV on average.", "The remaining notes are on the crystal's structure and ground state.", "The crystal lies 68 meV per atom above another structure of this formula, a measured one (COD 9013402) in space group Fm-3m."]}, "run_times": {"this_property": ["HSE06 single point with band energies, 3 runs (4 atoms, 196 k-points): from 13 s (bands at 3 k-points) to 16 s (bands at 4 k-points) on 16 vCPUs (AMD EPYC), summing to 44 s.", "r²SCAN+rVV10 single point with independent-particle optics (4 atoms, 405 k-points, 40 bands, k·p interpolation between the k-points): 20 s on 4 vCPUs (AMD EPYC).", "r²SCAN+rVV10 single point with independent-particle optics (4 atoms, 405 k-points, 1 k-point for the optics, 6 empty bands): 8 s on 4 vCPUs (AMD EPYC).", "Together these used 14 vCPU-minutes."]}}